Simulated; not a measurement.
{"formula": "Ba3TiTa2O9", "space_group": "P-1", "property": "plasma frequency and Fermi velocity", "method": {"name": "r²SCAN+U (U = 1.4 eV on Ti)", "program": "The DFT code and BoltzTraP2 26.3.1", "known_error": "In our tests on 28 metals, its plasma frequencies missed the measured ones by 13% in the median and were mostly too high, most of all in the magnets Fe and FeSn, at 1.7 and 2.6 times the measured."}, "notes": ["BoltzTraP2 interpolated the bands from 804 irreducible k-points. The sums over the Fermi surface are at 300 K, without spin–orbit coupling. The plasma frequency is Drude's, unscreened. All electrons are taken to have one mean free path λ, which isn't calculated. Correlations that make electrons heavier are left out.", "These figures depend on the U, and this method can leave a real Mott insulator metallic.", "These are the figures of the magnetic order that is given, and can change much with that order.", "The remaining notes are on the crystal's structure and ground state.", "r²SCAN+U can choose the wrong magnetic order, or give one to a crystal that really has none.", "A U can give moments to a compound with one d electron that really has none, as it does the metal SrVO₃, and VO₂, whose ions really pair.", "With a U, an order of the d orbitals can distort a crystal far more than it really does."], "caution": "Some of these results are doubtful; see the notes after them.", "structure": {"cell": {"a": 5.787, "b": 5.792, "c": 7.114, "alpha": 90.23, "beta": 90.3, "gamma": 119.65}, "sites": [["Ba", "1a", 0, 0, 0], ["Ba", "2i", 0.3349, 0.671, 0.3369], ["Ti", "1b", 0, 0, 0.5], ["Ta", "2i", 0.3327, 0.6654, 0.8265], ["O", "1c", 0, 0.5, 0], ["O", "1d", 0.5, 0, 0], ["O", "1e", 0.5, 0.5, 0], ["O", "2i", 0.1701, 0.3418, 0.6755], ["O", "2i", 0.17, 0.8271, 0.6744], ["O", "2i", 0.3465, 0.174, 0.3243]], "relaxed_in": "r²SCAN+U (U = 1.4 eV on Ti)", "starting_structure": "a calculated one from the Open Quantum Materials Database"}, "values": {"plasma_frequency_eV": 0.32, "rms_fermi_velocity_1e5_m_per_s": 1.41, "resistivity_times_mean_free_path_1e-16_ohm_m2": 789, "lowest_plasma_frequency_eV": 0.29, "highest_plasma_frequency_eV": 0.34, "resistivity_times_mean_free_path_along_best_axis_1e-16_ohm_m2": 615, "resistivity_times_mean_free_path_along_worst_axis_1e-16_ohm_m2": null}, "ground_state": {"method": "r²SCAN+U", "program": "dft", "energy_above_hull_meV_per_atom": 3, "magnetic_order": "antiferromagnetic"}, "notes_on_the_results": {"notes": ["The plasma frequency is 0.34 eV at 6° from [01−1], 0.32 at 11° from [1−1−1] and 0.29 at 14° from the normal to the bc plane, with a root mean square of 0.32. On their own k-mesh, these sums have 0.027 states per eV and atom at the Fermi level.", "The resistivity times λ is 615 × 10⁻¹⁶ Ω m² at 8° from [11−1], 777 at 20° from [1−10] and 1100 at 24° from [111], with a harmonic mean of 789. A product of over 999 isn't given as a value, since it is only rough, and the k-mesh's noise can make it far too low.", "In this method it has few carriers, whose number rests on a slight overlap of the bands, so these figures are only rough.", "The remaining notes are on the crystal's structure and ground state.", "The crystal's structure is within 0.1 Å of space group P-3m1.", "The crystal's relaxation began in space group P-3m1 with 15 atoms in the primitive cell, and didn't keep that symmetry.", "Against the structure on which the magnetic orders were first compared, the lowest one's relaxation strains the crystal by up to 1.0% and shifts atoms by up to 0.06 Å.", "The crystal comes out as a metal with its U, which suits insulators: a U favours moments, and an order of charges or orbitals that would open a gap can be missed."]}, "run_times": {"this_property": ["r²SCAN+U single point with band energies, 5 runs (30 atoms, 240 k-points, spin-polarised): from 1.9 min (bands at 101 k-points) to 5.8 min (bands at 804 k-points) on 16 vCPUs (AMD EPYC), summing to 18 min.", "BoltzTraP2, band interpolation and Boltzmann transport, 3 runs (30 atoms, 8 bands): from 3 s (101 irreducible k-points) to 4 s (804 irreducible k-points) on 4 vCPUs (AMD EPYC), summing to 10 s.", "Together these used 4.7 vCPU-hours."]}}